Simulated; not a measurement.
{"formula": "Nb2Ni3B2", "space_group": "Cmmm", "property": "relaxed structure and formation energy", "method": {"name": "r²SCAN", "program": "dft", "known_error": "On alloys and other crystals with few anions or none in our tests, it missed measured formation enthalpies by 0.05 eV per atom and volumes by 1.5% on average. Its competing phases and elements may have used any of our builds. Put on one zero, their energies agreed within 0.13 meV per atom in nine of ten, but about one magnetic run in fifty ended in another state."}, "notes": ["A learned potential took the relaxation's first steps, and DFT finished it. No distortion of lower symmetry was looked for, except any that an order of spins or orbitals brings, so the crystal may be unstable against one.", "The hull is built from a list of measured and predicted phases of these elements, in the same method. Most of those were relaxed by a learned potential and then loosely by DFT, which in a few left the potential's cell as it was.", "In our tests the cohesive energies of 22 transition metals missed by 0.4 eV per atom on average, and a compound carries its elements' errors in proportion.", "The states at the Fermi level are averaged over about 0.1 eV.", "A label such as Ni1 counts that element's sites, in the structure's order.", "The formation energy is relative to bcc Nb, ferromagnetic fcc Ni and α-rhombohedral B.", "Our list of phases has no other structure of this formula, so none was compared."], "values": {"formation_energy_eV_per_atom": -0.445, "energy_above_hull_meV_per_atom": 104, "cohesive_energy_eV_per_atom": 6.05, "band_gap_eV": 0.0, "states_at_fermi_level_per_eV_per_atom": 0.53, "unenhanced_sommerfeld_coefficient_mJ_per_K2_per_mol_of_atoms": 1.26, "density_g_per_cm3": 8.22, "volume_Å3_per_atom": 11.07, "magnetic_order": "none", "dimensions_of_bonding": 3, "is_polar": false, "nearest_neighbours_Å": {"B–B": 1.78, "Ni–B": 2.24, "Ni–Ni": 2.37, "Nb–B": 2.39}, "neighbours": {"Nb": "6 B (4 at 2.39 and 2 at 2.41 Å), 5 Ni (1 at 2.59 and 4 at 2.64 Å) and 6 Nb (2 at 3.01, 2 at 3.04 and 2 at 3.27 Å)", "Ni1": "8 Ni at 2.53 Å and 2 Nb at 2.59 Å", "Ni2": "1 B at 2.24 Å, 5 Ni (1 at 2.37 and 4 at 2.53 Å) and 4 Nb at 2.64 Å", "B": "2 B at 1.78 Å (118° apart), 1 Ni at 2.24 Å and 6 Nb (4 at 2.39 and 2 at 2.41 Å)"}, "lowest_mixture_of_other_formulas": [{"formula": "NbNiB", "space_group": "Pnma", "share_of_atoms": 0.745, "formation_energy_eV_per_atom": -0.622, "structure_is_from": "our own calculations"}, {"formula": "Nb3Ni20B6", "space_group": "Fm-3m", "share_of_atoms": 0.18, "formation_energy_eV_per_atom": -0.358, "structure_is_from": "the Materials Project"}, {"formula": "NbNi3", "space_group": "Pmmn", "share_of_atoms": 0.074, "formation_energy_eV_per_atom": -0.281, "structure_is_from": "the Materials Project"}], "energy_above_that_mixture_meV_per_atom": 104}, "structure": {"cell": {"a": 3.044, "b": 15.551, "c": 3.273}, "sites": [["Nb", "4i", 0, 0.1664, 0], ["Ni", "2a", 0, 0, 0], ["Ni", "4j", 0, 0.4239, 0.5], ["B", "4j", 0, 0.2797, 0.5]], "relaxed_in": "r²SCAN", "before_relaxation": {"source": "a calculated one from the Alexandria database", "space_group": "Cmmm", "cell": {"a": 3.062, "b": 15.762, "c": 3.295}, "sites": [["Nb", "4i", 0, 0.1668, 0], ["Ni", "2a", 0, 0, 0], ["Ni", "4j", 0, 0.4236, 0.5], ["B", "4j", 0, 0.2791, 0.5]]}}, "notes_on_the_results": {"notes": ["No lower state came from starting with parallel or opposed spins."]}, "run_times": {"relaxation_and_ground_state": ["The learned potential PET-OMat, first guess at the structure, which DFT may not use (7 atoms): 9 s on 4 vCPUs (Intel Xeon).", "r²SCAN single point, 8 runs: from 9 s (7 atoms, 432 k-points, light settings) to 43 s (14 atoms, 216 k-points, spin-polarised, light settings) on 4 vCPUs, summing to 2.3 min.", "r²SCAN single point, 3 runs (14 atoms, spin-polarised, light settings): from 7 s (216 k-points) to 11 s (240 k-points) on 16 vCPUs, summing to 26 s.", "r²SCAN relaxation (7 atoms, 480 k-points, 6 steps): 14 s on 4 vCPUs (AMD EPYC).", "r²SCAN single point with band energies (7 atoms, 560 k-points, bands at 429 k-points): 6 s on 16 vCPUs (AMD EPYC).", "Together these used 19 vCPU-minutes."]}}